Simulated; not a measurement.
{"formula": "KLaZrO4", "space_group": "P-42_1m", "property": "relaxed structure and formation energy", "method": {"name": "r²SCAN", "program": "dft", "known_error": "On oxides and halides in our tests, it missed measured formation enthalpies by 0.07 eV per atom and volumes by 1% on average. Its competing phases and elements may have used any of our builds. Put on one zero, their energies agreed within 0.13 meV per atom in nine of ten, but about one magnetic run in fifty ended in another state."}, "notes": ["A learned potential took the relaxation's first steps, and DFT finished it. No distortion of lower symmetry was looked for, except any that an order of spins or orbitals brings, so the crystal may be unstable against one.", "The hull is built from a list of measured and predicted phases of these elements, in the same method. Most of those were relaxed by a learned potential and then loosely by DFT, which in a few left the potential's cell as it was.", "In our tests the cohesive energies of 22 transition metals missed by 0.4 eV per atom on average, and a compound carries its elements' errors in proportion.", "A label such as O1 counts that element's sites, in the structure's order.", "The formation energy is relative to bcc K, double hcp La, ω-Zr (lower in r²SCAN than its usual form) and O₂ molecules.", "Our list of phases has no other structure of this formula, so none was compared.", "The gap in r²SCAN is typically 20 to 30% too narrow, by our tests."], "values": {"formation_energy_eV_per_atom": -3.322, "energy_above_hull_meV_per_atom": 3, "cohesive_energy_eV_per_atom": 6.44, "band_gap_eV": 4.19, "gap_is_direct": false, "least_direct_gap_eV": 4.22, "density_g_per_cm3": 4.92, "volume_Å3_per_atom": 16.06, "magnetic_order": "none", "dimensions_of_bonding": 3, "is_polar": false, "nearest_neighbours_Å": {"Zr–O": 1.9, "La–O": 2.32, "K–O": 2.67}, "neighbours": {"K": "8 O at 2.67 to 3.41 Å [1 more O at 3.63 Å]", "La": "7 O at 2.32 to 2.63 Å [2 more O at 3.32 Å]", "Zr": "6 O (5 at 1.90 to 2.11 and 1 at 2.63 Å) [ZrO₆ octahedron, uneven bonds, angles 74 to 106°]", "O1 and O3": "2 Zr at 2.08 to 2.09 Å (151 to 168° apart), 2 La at 2.56 to 2.63 Å and 2 K at 3.11 to 3.41 Å", "O2": "2 Zr at 2.11 Å (140° apart) and 2 La at 2.57 Å", "O4": "1 Zr at 1.90 Å and 5 K (1 at 2.67, 2 at 2.83 and 2 at 2.95 Å)", "O5": "3 La (1 at 2.32 and 2 at 2.52 Å) and 1 Zr at 2.63 Å"}, "shortest_distances_of_other_pairs_Å": {"La–Zr": 3.48, "K–Zr": 3.6, "K–K": 3.71, "La–La": 3.74, "Zr–Zr": 3.96}, "lowest_mixture_of_other_formulas": [{"formula": "KLaZr2O6", "space_group": "Pmc2_1", "share_of_atoms": 0.714, "formation_energy_eV_per_atom": -3.51, "structure_is_from": "our own calculations"}, {"formula": "KLaO2", "space_group": "R-3m", "share_of_atoms": 0.286, "formation_energy_eV_per_atom": -2.865, "structure_is_from": "the Materials Project"}], "energy_above_that_mixture_meV_per_atom": 3}, "structure": {"cell": {"a": 5.732, "c": 13.688}, "sites": [["K", "4e", 0.2388, 0.7388, 0.0858], ["La", "4e", 0.2305, 0.7305, 0.3994], ["Zr", "4e", 0.2443, 0.7443, 0.7522], ["O", "2c", 0, 0.5, 0.264], ["O", "2c", 0, 0.5, 0.6992], ["O", "4d", 0, 0, 0.2858], ["O", "4e", 0.2279, 0.7279, 0.8908], ["O", "4e", 0.3021, 0.8021, 0.5632]], "relaxed_in": "r²SCAN", "before_relaxation": {"source": "a guess, made by putting other elements into another crystal's structure, and relaxing or resizing it with learned potentials", "space_group": "P-42_1m", "cell": {"a": 5.728, "c": 13.671}, "sites": [["K", "4e", 0.238, 0.738, 0.0868], ["La", "4e", 0.2286, 0.7286, 0.3999], ["Zr", "4e", 0.2436, 0.7436, 0.7519], ["O", "2c", 0, 0.5, 0.2623], ["O", "2c", 0, 0.5, 0.6966], ["O", "4d", 0, 0, 0.2865], ["O", "4e", 0.2245, 0.7245, 0.8908], ["O", "4e", 0.307, 0.807, 0.5641]]}}, "notes_on_the_results": {"notes": ["Through its 7 O, La shares faces with 1 La and 2 Zr, edges with 2 Zr, and corners with 7 La and 1 Zr. Through its 6 O, Zr shares faces with 2 La, edges with 2 La, and corners with 1 La and 4 Zr (Zr–O–Zr 140 to 168°). That count leaves out K.", "The relaxed crystal is itself among the listed phases, one built by analogy with a form of KLaTiO₄.", "No moments survive from a start with parallel spins.", "The band gap is indirect, from a point near k = (0.14, 0.14, 0.11) to Z. At their nearest, the two edges' k-points lie 0.28 Å⁻¹ apart. The least direct gap lies at Γ. Here k is in the reciprocal axes of the conventional cell."]}, "run_times": {"relaxation_and_ground_state": ["The learned potential PET-MAD, first guess at the structure, which DFT may not use (28 atoms): 16 s on 4 vCPUs (AMD EPYC).", "r²SCAN single point, 2 runs (28 atoms): 37 s (32 k-points, spin-polarised) and 49 s (100 k-points) on 4 vCPUs (Intel Xeon).", "r²SCAN relaxation (28 atoms, 32 k-points, 6 steps): 12 s on 16 vCPUs (Intel Xeon).", "r²SCAN single point with band energies, 2 runs (28 atoms, 32 k-points): 21 s (bands at 31 k-points) and 23 s (bands at 55 k-points) on 16 vCPUs (Intel Xeon).", "Together these used 22 vCPU-minutes."]}}